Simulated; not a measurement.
{"formula": "Y2RuRh", "space_group": "Fm-3m", "property": "orbital make-up of the electronic states", "method": {"name": "r²SCAN, with Löwdin's projections of the states", "program": "our DFT code", "known_error": "In our tests on 61 crystals, our DFT code and VASP agreed within 0.05 eV on a centre and 1 point on a share nine times in ten, but another choice of orbitals often changes a share by 10 to 60% of itself, and typically moves a centre by 0.1 eV, or by 0.3 for an early metal's d and 0.7 for a metal's p."}, "notes": ["Our DFT code projects the states on free atoms' orbitals, made orthogonal by Löwdin's method, and our own script averages over energy, so counts and shares are approximate.", "A shell's centre is the mean energy of the middle 80% of its filled states, over all its element's atoms, and its marks are the means around their 10% and 90% points. Its count includes its share of the bonds, so a formally empty shell has one too.", "Energies are from the Fermi level, and states are counted down to −12 eV, or −17 for Y 4d. A shell may have gaps between its marks, so its centre is a mean and needn't be a level. Weight in a distant band can pull a mark far out, and the centre too.", "Densities of states are of both spins, and are converged to about 5%, except beside narrow peaks and in dips. Those at the Fermi level are averaged over about 0.1 eV, so beside a steep edge they take in its tail.", "The rest of the states lies in shells that aren't named, such as most elements' outer s, or in no orbital, as between the atoms. Most metals' empty p shells aren't projected on, so their neighbours' counts and shares take in part of that weight.", "The d shell of Y is wide enough to take in part of the neighbours' states, so its weight in the filled states and at the Fermi level can be too high."], "values": {"filled_shells": {"Y 4d": {"electrons_per_atom": 2.0, "centre_eV": -2.07, "lower_mark_eV": -3.3, "upper_mark_eV": -0.6}, "Ru 4d": {"electrons_per_atom": 7.6, "centre_eV": -1.49, "lower_mark_eV": -2.9, "upper_mark_eV": -0.7}, "Rh 4d": {"electrons_per_atom": 8.4, "centre_eV": -2.29, "lower_mark_eV": -3.1, "upper_mark_eV": -1.1}}, "states_at_the_fermi_level_per_eV_per_atom": 0.48, "mean_states_per_eV_per_atom_in_ranges_from_the_fermi_level": {"−1.5 to 0 eV": 1.46, "−0.3 to 0 eV": 0.52, "0 to 0.3 eV": 0.4, "0 to 1.5 eV": 0.45}, "shares_at_the_fermi_level_percent": {"Y 4d": 34, "Ru 4d": 27, "Rh 4d": 16, "the rest": 23}, "states_at_the_fermi_level_per_eV_per_atom_of_its_element": {"Y 4d": 0.32, "Ru 4d": 0.52, "Rh 4d": 0.31}}, "structure": {"cell": {"a": 6.803}, "sites": [["Y", "8c", 0.25, 0.25, 0.25], ["Ru", "4a", 0, 0, 0], ["Rh", "4b", 0.5, 0.5, 0.5]], "relaxed_in": "r²SCAN", "starting_structure": "a calculated one from the Open Quantum Materials Database"}, "ground_state": {"method": "r²SCAN", "program": "our DFT code", "energy_above_hull_meV_per_atom": 9, "magnetic_order": "none"}, "notes_on_the_results": {"notes": ["Within 1.5 eV of the Fermi level the density of states, per eV and atom and averaged over about 0.1 eV, is highest (2.85) at −1.25 eV. It stays above half of that from −1.53 to −0.78 eV, which reaches beyond those 1.5 eV. Within 1.5 eV of the Fermi level it is lowest (0.30) at +0.40 eV."]}, "run_times": {"this_property": ["Our DFT code, r²SCAN single point with density of states (4 atoms, 9×9×9 k-mesh, 17×17×17 k-mesh for the density of states): 14 s on 4 vCPUs (Intel Xeon)."]}}